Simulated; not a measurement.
{"formula": "HfZrCo2H6", "space_group": "Amm2", "property": "plasma frequency and Fermi velocity", "method": {"name": "r²SCAN", "program": "The DFT code and BoltzTraP2 26.3.1", "known_error": "In our tests on 28 metals, its plasma frequencies missed the measured ones by 13% in the median and were mostly too high, most of all in the magnets Fe and FeSn, at 1.7 and 2.6 times the measured."}, "notes": ["BoltzTraP2 interpolated the bands from 352 irreducible k-points. The sums over the Fermi surface are at 300 K, without spin–orbit coupling, averaged over magnetic domains. The plasma frequency is Drude's, unscreened. All electrons are taken to have one mean free path λ, which isn't calculated. Correlations that make electrons heavier are left out.", "These are the figures of the magnetic order that is given, and can change much with that order.", "The remaining notes are on the crystal's structure and ground state.", "r²SCAN can give a metal moments that are too large, or that the real one lacks, and can choose the wrong order."], "values": {"plasma_frequency_eV": 2.31, "rms_fermi_velocity_1e5_m_per_s": 2.47, "resistivity_times_mean_free_path_1e-16_ohm_m2": 24.7, "lowest_plasma_frequency_eV": 1.62, "highest_plasma_frequency_eV": 2.62, "resistivity_times_mean_free_path_along_best_axis_1e-16_ohm_m2": 19.4, "resistivity_times_mean_free_path_along_worst_axis_1e-16_ohm_m2": 45.1}, "structure": {"cell": {"a": 4.332, "b": 3.458, "c": 10.465}, "sites": [["Hf", "2a", 0, 0, 0], ["Zr", "2b", 0.5, 0, 0.2647], ["Co", "2a", 0, 0, 0.7068], ["Co", "2b", 0.5, 0, 0.5565], ["H", "2a", 0, 0, 0.2053], ["H", "2b", 0.5, 0, 0.0553], ["H", "4c", 0.2457, 0, 0.443], ["H", "4c", 0.2481, 0, 0.8232]], "relaxed_in": "r²SCAN", "starting_structure": "a calculated one, made by putting other elements into a structure from the Materials Project or the Crystallography Open Database and relaxing it with the learned potential PET-OMat"}, "ground_state": {"method": "r²SCAN", "program": "dft", "energy_above_hull_meV_per_atom": 0, "magnetic_order": "antiferromagnetic"}, "notes_on_the_results": {"notes": ["The plasma frequency is 2.62 eV along c, 2.55 along a and 1.62 along b, with a root mean square of 2.31. On their own k-mesh, these sums have 0.26 states per eV and atom at the Fermi level.", "The resistivity times λ is 19.4 × 10⁻¹⁶ Ω m² along c, 20.9 along a and 45.1 along b, with a harmonic mean of 24.7."]}, "run_times": {"this_property": ["r²SCAN single point with band energies, 3 runs (20 atoms, 576 k-points, spin-polarised): from 26 s (bands at 144 k-points) to 41 s (bands at 352 k-points) on 16 vCPUs (AMD EPYC), summing to 1.8 min.", "BoltzTraP2, band interpolation and Boltzmann transport, 2 runs (20 atoms, 12 bands): 5 s (144 irreducible k-points) and 6 s (352 irreducible k-points) on 4 vCPUs (AMD EPYC).", "Together these used 29 vCPU-minutes."]}}